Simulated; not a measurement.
{"formula": "BaCa6O(PO4)4", "space_group": "R-3m", "property": "effective masses", "method": {"name": "r²SCAN without spin–orbit coupling or phonons, as the bare bands' conductivity masses, averaged over each edge's carriers at 300 K", "program": "The DFT code and BoltzTraP2 26.3.1", "known_error": "We have no test on bands as narrow as its holes', whose masses depend strongly on the functional, and whose real carriers often hop as small polarons, while in our tests the electrons' masses of 12 semiconductors were 8% off HSE06's."}, "notes": ["A carrier's mass is the harmonic mean over directions.", "The distance to the next band is the least at one k-point, among the states within 0.1 eV of the edge.", "Values are capped at 50 mₑ. A heavier mass is only rough, and the interpolation's noise can make it far too light.", "Coordinates of k are in the reciprocal axes of the conventional cell.", "The remaining notes are on the crystal's structure and ground state.", "A measured crystal that otherwise matches it is reported with a distortion to a lower symmetry, which the calculated one lacks.", "The gap in r²SCAN is typically 20 to 30% too narrow, by our tests."], "structure": {"cell": {"a": 7.095, "c": 25.053}, "sites": [["Ba", "3a", 0, 0, 0], ["Ca", "18h", 0.1553, 0.8447, 0.4361], ["P", "6c", 0, 0, 0.1334], ["P", "6c", 0, 0, 0.317], ["O", "3b", 0, 0, 0.5], ["O", "6c", 0, 0, 0.1951], ["O", "6c", 0, 0, 0.3792], ["O", "18h", 0.1173, 0.8827, 0.7048], ["O", "18h", 0.1187, 0.8813, 0.1146]], "relaxed_in": "r²SCAN", "starting_structure": "a calculated one from the Open Quantum Materials Database"}, "values": {"electron_mass_mₑ": 0.65, "electron_masses_by_direction_mₑ": {"in the ab plane": 0.67, "along c": 0.62}, "electron_density_of_states_mass_mₑ": 0.63, "effective_density_of_conduction_states_at_300_K_per_cm3": 1.3e+19, "conduction_bottom_at": "Γ", "distance_to_the_next_conduction_band_eV": 0.97, "hole_mass_mₑ": 15, "hole_masses_by_direction_mₑ": {"in the ab plane": 9.8, "along c": "over 50"}, "hole_density_of_states_mass_mₑ": 26, "effective_density_of_valence_states_at_300_K_per_cm3": 3.3e+21, "valence_top_at": "zone-boundary point k = (0, 0.5, 1)", "distance_to_the_next_valence_band_eV": 0.0}, "ground_state": {"method": "r²SCAN", "program": "dft", "energy_above_hull_meV_per_atom": 0, "magnetic_order": "none"}, "notes_on_the_results": {"notes": ["The valence band comes within 0.02 eV of its top at Γ too.", "Holes, whose edge lies at the zone-boundary point k = (0, 0.5, 1): 9.80 mₑ in the ab plane and 1100 along c, with a harmonic mean of 14.6. Their band comes within 0.02 eV of that edge at Γ, where the gap counts as direct. Their density-of-states mass, with all bands and valleys, is 25.7 mₑ. At the edge's own wavevector, the next band lies 0.20 eV lower. Among the states within 0.1 eV of the edge, that vertical distance falls to zero."]}, "run_times": {"this_property": ["r²SCAN single point with band energies, 5 runs (28 atoms, 25 k-points): from 9 s (bands at 28 k-points) to 49 s (bands at 320 k-points) on 16 vCPUs (AMD EPYC), summing to 2.3 min.", "r²SCAN single point with band energies (28 atoms, 25 k-points, bands at 1 k-point): 10 s on 4 vCPUs (AMD EPYC).", "BoltzTraP2, band interpolation and Boltzmann transport (28 atoms, 4 bands, 200 irreducible k-points): 3 s on 4 vCPUs (AMD EPYC).", "Together these used 37 vCPU-minutes."]}}